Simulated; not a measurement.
{"formula": "Yb2(C3H2O6)3·6H2O", "space_group": "R32", "property": "Bader charges", "method": {"name": "r²SCAN+rVV10, with Bader's analysis of the density", "program": "our DFT code", "known_error": "In our tests on over 100 crystals, our DFT code's and VASP's mean charges of an element differed by 0.01 e in the median, and by about 0.3 e at most, in perchlorates, where our DFT code's match a calculation with all the electrons."}, "notes": ["Sites are numbered by element in the order of the structure's list, and are given only where an element's atoms differ by 0.05 e or more.", "A Bader charge is not an oxidation state: in a salt it's usually smaller, and in an alloy it also counts how the atoms share the space.", "Our own script averages the atoms' charges, and gives any maximum of the density on a bond between two like atoms of a non-metal or metalloid to those atoms.", "The values leave out spin–orbit coupling.", "The remaining notes are on the crystal's structure and ground state.", "r²SCAN binds trivalent Yb too weakly, by about 0.6 eV for each Yb atom beyond its usual error, and divalent YbCl₂ by 0.4, in our tests against measurement. It also puts Yb's filled 4f levels too high, which narrows the gap of a compound of divalent Yb or closes it.", "Beside the open 4f shell of trivalent Ce, Eu or Yb, the gap in r²SCAN+rVV10 usually opens at the 4f levels, and was 4 to 8 times too narrow in our tests on five oxides.", "r²SCAN+rVV10 can choose the wrong magnetic order, or give one to a crystal that really has none."], "caution": "The crystal's structure or ground state is in some doubt; see the notes after the results.", "values": {"mean_charges_e": {"Yb": 2.31, "H": 0.65, "C": 1.55, "O": -1.26}, "charges_of_unlike_sites_e": {"C1": 1.1, "C2": 1.77}, "mean_basin_volumes_Å3": {"Yb": 11.4, "H": 1.6, "C": 4.7, "O": 15.5}}, "structure": {"cell": {"a": 9.512, "c": 20.134}, "sites": [["Yb", "6c", 0, 0, 0.2339], ["H", "18f", 0.0308, 0.1937, 0.6437], ["H", "18f", 0.0839, 0.241, 0.8674], ["H", "18f", 0.0712, 0.5109, 0.7945], ["C", "9d", 0.534, 0, 0], ["C", "18f", 0.0201, 0.6419, 0.0613], ["O", "18f", 0.0161, 0.1809, 0.1551], ["O", "18f", 0.0397, 0.7722, 0.7616], ["O", "18f", 0.0517, 0.1961, 0.3195], ["O", "18f", 0.0581, 0.5688, 0.2618]], "relaxed_in": "r²SCAN+rVV10", "starting_structure": "a measured one from the Crystallography Open Database"}, "ground_state": {"method": "r²SCAN+rVV10", "program": "our DFT code", "energy_above_hull_meV_per_atom": 62, "magnetic_order": "ferromagnetic", "kind_of_order_is_decided_in_this_method": false}, "notes_on_the_results": {"notes": ["The basins leave out 11% of the cell, where the density is under 0.001 electrons per bohr³.", "The remaining notes are on the crystal's structure and ground state.", "The magnetic order is undecided, since the lowest states are too close to rank with confidence.", "A distortion to a lower symmetry shifts atoms by up to 0.02 Å, which is averaged out in the structure that is given."]}, "run_times": {"this_property": ["Our DFT code, r²SCAN+rVV10 single point with Bader charges (106 atoms, 48 k-points, spin-polarised): 24 min on 16 vCPUs (AMD EPYC)."]}}